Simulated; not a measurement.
{"formula": "LaCoNiSi2", "space_group": "I-4m2", "property": "optical response and colour of a metal", "method": {"name": "r²SCAN", "program": "dft", "known_error": "In our tests on 21 metals, its reflectance near 633 nm missed the measured one by 4 percentage points in the median, but by 19 to 28 in copper, TiN and AuAl₂, and in an earlier test by 38 in VN."}, "notes": ["The spectrum is that of independent particles, without local fields or spin–orbit coupling. The free electrons' damping isn't calculated, but taken as 0.1 eV. The transitions between bands are smeared by 0.1 eV, and their lifetimes, which would smooth peaks and dips, are left out.", "A reflectance is a flat surface's at normal incidence, and the colour is that of its mirror reflection in daylight. They and ε are means over polarisations. The film is free-standing and has that mean ε, and the sunlight is AM1.5G. The sphere is far smaller than the wavelength, and a value for a range is a mean over photon energy.", "These are the figures of the magnetic order that is given, and can change much with that order. The plasma energy and colour can be far off if the moments are false. r²SCAN misplaces the f levels of La, so the transitions from or to them are unreliable.", "The lowest plasmon is taken as the first energy at which ε₁ rises through zero with an ε₂ under 2, or under 5 if that zero is sharp. The strongest peak of energy loss can lie far higher. Over 8 eV ε₁ often grazes zero, so the plasmon can be many eV wide, and another zero could have counted. Its energy hasn't been tested against measurement.", "The remaining notes are on the crystal's structure and ground state.", "r²SCAN can give a metal moments that are too large, or that the real one lacks, and can choose the wrong order."], "values": {"unscreened_plasma_energy_of_free_electrons_eV": 4.55, "least_unscreened_plasma_energy_over_polarisations_eV": 4.07, "polarisation_of_plasmon_and_onset": "along c", "lowest_plasmon_eV": 15.43, "interband_onset_eV": null, "reflectance_percent": {"450 nm": 39, "550 nm": 38, "633 nm": 44, "650 nm": 45}, "permittivity_at_633_nm": {"ε1": 1.4, "ε2": 13}, "interband_ε2": {"0.5 eV": 30, "0.75 eV": 28, "1 eV": 17, "1.25 eV": 14, "1.5 eV": 13, "2 eV": 12, "3 eV": 12, "5 eV": 9.2}, "colour_CIELAB": {"L*": 69, "a*": 4, "b*": 0, "C*": 4}, "sunlight_absorbed_by_an_opaque_piece_percent": 50, "daylight_through_a_10_nm_film_percent": 37, "width_of_hyperbolic_range_eV": 0.0, "absorption_of_a_small_sphere_in_water_um2_per_um3": {"400 to 700 nm": 17, "700 to 1350 nm": 8.8}, "mean_interband_ε2_from_800_to_2500_nm": 20}, "structure": {"cell": {"a": 4.078, "c": 9.798}, "sites": [["La", "2a", 0, 0, 0], ["Co", "2c", 0, 0.5, 0.25], ["Ni", "2d", 0, 0.5, 0.75], ["Si", "4e", 0, 0, 0.3646]], "relaxed_in": "r²SCAN", "starting_structure": "a calculated one from the Alexandria database"}, "ground_state": {"method": "r²SCAN", "program": "dft", "energy_above_hull_meV_per_atom": 0, "magnetic_order": "ferromagnetic"}, "notes_on_the_results": {"notes": ["The free electrons' plasma energy is 4.55 eV (4.1 across c and 5.4 along c). The plasmon is given for light polarised along c, where the crystal conducts best. That polarisation's ε₁ first rises through zero at 1.67 eV, but with an ε₂ of 9.0 that is too damped to count as a plasmon. The lowest zero that is sharp, or has little loss, is the plasmon at 15.43 eV.", "For light polarised along c, the ε₂ of the transitions between bands is already over 1 at 0.3 eV, the lowest energy that is looked at, so no onset is given. A clear window, in which it stays under 1 just above the plasmon, is looked for only where the plasmon lies under 5 eV.", "At 633 nm, depending on the polarisation, it reflects 47% across c and 38% along c, a contrast of 10 points by the unrounded values.", "The absorption of a small sphere of it in water has no strong, clear peak between 0.5 and 5 eV, but rises to 43 μm² per μm³ by 5 eV. The sphere's plasmon needs ε₁ near −3.5 and a small ε₂.", "From 5.46 eV to 6.21 eV, ε₁ is negative for one polarisation and positive for another, and that is the widest of several such stretches. But to count as hyperbolic it has to be larger in size than ε₂ in both, and no such range is 0.05 eV wide. Within that stretch it comes nearest at 5.72 eV, where ε is 1.1 + 9.5i across c and −1.1 + 9.5i along c."]}, "run_times": {"this_property": ["r²SCAN single point with independent-particle optics (5 atoms, 1,152 k-points, 47 empty bands, spin-polarised): 33 min on 4 vCPUs (AMD EPYC)."]}}